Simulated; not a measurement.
{"property": "binding of a point defect to a dislocation", "host": "GaP", "host_structure": "zinc-blende", "dislocation": "perfect 60° dislocation", "burgers_vector": "1/2⟨110⟩, 3.86 Å long", "line": "⟨110⟩", "glide_plane": "{111}", "core": "P core", "form": "glide set, with a 5/7 ring and a single period (rings as seen along the line)", "defect": "interstitial Be", "series": ["Interstitials at the perfect 60° dislocation (P core) in GaP, by defect", "Interstitial Be at the dislocations of GaP, by dislocation"], "definition": "The defect's energy in the perfect crystal less that at its best place found at the core, each over the same cell without it, so that a positive value means attraction. The defect is defined by the atoms added and removed, and may take any shape. The main value has the Fermi level at the middle of each method's own gap, and on each side the charge that HSE06 makes stable there, among those found. The cores' own bands keep their filling.", "cell": "A periodic cell of 576 atoms, 15.4 Å long along the line, has two straight dislocations of opposite sign. Each lies 19 Å from the nearest other, and the cell was strained to cancel its mean stress, except along the line. They were begun undissociated, and the cell is too small for widely split partials. The two cores are chemically unlike, and can carry opposite charges, which shifts each one's electrostatic potential. One dislocation takes the defect.", "method": "Plane-wave PAW DFT in our DFT code, at 0 K, with no vibrations or spin–orbit coupling. Every run has a cutoff of 330 eV (the middle of its fade, and below the program's default for many elements) and Gaussian smearing of 0.01 eV. r²SCAN relaxed the structures, at its own lattice. The values in HSE06 and a dielectric-dependent r²SCAN hybrid (10.7% exact exchange, which is 1/ε∞ in r²SCAN) are single points on those. Each supercell's energy follows our DFT code's search for lower electronic states, magnetic ones included. The reference is a perfect supercell of 576 atoms with the same length along the line. Forces are under 0.02 eV/Å, at the k-point (¼, ¼, ¼). Charged cells have Kumagai and Oba's correction, with r²SCAN's static permittivity (a mean of 11.4), and the two cells are aligned by the potential at the atoms farthest from the cores. A charge counts only where our own test finds its carriers bound to the defect, and not spread through the cell or along a core. A carrier that only a hybrid's own relaxation would trap is missed.", "search": "At the core the learned potential PET-MAD made 96 relaxations, from unlike hollows and other places and from random leaps. At each charge of the main search another learned potential relaxed 76 starts. In 96 more in all, the interstitial had changed places with a near atom. DFT relaxed 16 structures: the lowest of those, and at other charges its own lowest and some with a bond opened. The perfect crystal was searched likewise, with 10 in DFT.", "known_errors": "This kind of calculation missed its small check against measurements. In Si, r²SCAN binds neutral O 44% and neutral B 90% more strongly than measured, and neutral Au 53% more weakly, though measurements average over sites. A weaker check of sites, mostly against images of nitride alloys, passed with 9 of 10: in eight cases in GaN, AlN and diamond (four from one experiment) r²SCAN puts the solute on the observed side of the core, as its size alone would, and in GaN it picks the dislocation that gathers more Al, but not the one that gathers more Mg. Binding energies in other hosts, and the charge levels, are unchecked. In 15 repeats, a cell with 1.8 times the atoms changed r²SCAN's binding by 0.025 eV (3%) on average, and by up to 0.08 eV (20%) for a charged dopant in GaAs. In 5, a longer line changed it by 0.016 eV (1%) on average. In 29 random cases, two searches from different seeds, one twice as wide and neither with exchanges of atoms, gave main values within 0.05 eV in 25. For a vacancy and an interstitial in SiC they differed by 0.6 and 0.7 eV (19 and 66%). In 6 cases the energy at some charge differed by over 0.1 eV, so the other charges and the levels are less sure. On 67 bindings in 14 semiconductors, r²SCAN in VASP differed by 0.024 eV (2%) on average, and at most by 0.18 eV (43%), for Cu in InP. That leaves out five in which VASP ended in another spin state, and those in which it gave no value. In 58 tests of r²SCAN, PBEsol and RPBE on small cells, these settings gave forces within 0.5% of those at 600 eV with the default cores.", "charge": {"at_the_core": 0, "in_the_perfect_crystal": 2}, "binding_energy_eV": {"r²SCAN": 2.57, "HSE06": 2.37, "dielectric-dependent r²SCAN hybrid": 2.59}, "agreement": "All find attraction. They span 0.22 eV, or 9% of their mean size.", "by_charge": {"+2": {"r²SCAN at the core": "3 P at 2.03–2.16 Å, 0.0 μB", "r²SCAN in the perfect crystal": "4 P + 6 Ga at 2.30–2.84 Å, 0.0 μB", "binding_eV": {"r²SCAN": 1.76, "HSE06": 1.78}}, "+1": {"r²SCAN at the core": "3 P at 2.07–2.08 Å, 1.0 μB", "r²SCAN in the perfect crystal": "4 P + 6 Ga at 2.30–2.83 Å, 1.0 μB", "binding_eV": {"r²SCAN": 2.34, "HSE06": 2.38}}, "0": {"r²SCAN at the core": "3 P at 2.03–2.11 Å, 0.0 μB", "r²SCAN in the perfect crystal": "4 P + 1 Ga at 2.11–2.37 Å, 0.0 μB", "binding_eV": {"r²SCAN": 2.8, "HSE06": 2.8}}, "−2": {"r²SCAN at the core": "changes the other dislocation's bonds, probably by passing carriers to it", "r²SCAN in the perfect crystal": "leaves electrons in a band"}}, "charge_levels": {"about": "Transitions between the charges that count, in eV above the perfect crystal's valence edge, so with no shallow, hydrogen-like ones. HSE06 has only the charges that r²SCAN makes stable, or nearly so, in or near its gap, at the core or in the crystal. The core's are given only within the window in which the clean core stays neutral, as judged by the clean array's bands and by opening or forming a bond to trap two carriers, with like trials of one. Here it's narrowed by a deeper trap, which separate runs found by relaxing a guest's charged form without the guest.", "r²SCAN": {"crystal's_gap": 1.85, "in_the_perfect_crystal": {"+2/0": 1.04}, "window": [0.46, 1.11], "at_the_core": {"+2/0": 0.52}, "binding_eV_with_the_Fermi_level_at_the_window's_ends": [1.76, 2.8]}, "HSE06": {"crystal's_gap": 2.23, "in_the_perfect_crystal": {"+2/0": 1.33}, "window": [0.76, 1.51], "at_the_core": {"+2/0": 0.82}, "binding_eV_with_the_Fermi_level_at_the_window's_ends": [1.78, 2.8]}}, "by_place": {"about": "r²SCAN's binding at each unlike place that it relaxed, with the charge +2 there and in the perfect crystal.", "columns": ["x from the core's middle (Å)", "y", "the clean site's volume (% over the crystal's)", "nearest atoms", "binding (eV)"], "rows": [[0.7, -0.2, 0.0, "3 P at 2.03–2.16 Å", 1.76], [1.6, -0.5, 1.2, "3 P + 1 Ga at 2.06–2.54 Å", 1.69], [0.4, 0.1, 0.0, "2 P + 1 Ga at 2.02–2.14 Å", 1.63], [1.3, -2.8, -4.1, "4 P + 1 Ga at 2.11–2.46 Å", 1.27], [1.8, 4.2, 6.8, "3 P + 1 Ga at 2.12–2.49 Å", 0.85]]}, "structures_in_r²SCAN": {"about": "Of the main states. Atoms are given in Å from the guest, with z along the line, and at the core y normal to {111}. The crystal's nearest neighbours are 2.36 Å apart. An interstitial's clean site is the six nearest atoms of the clean cell. A Löwdin charge depends on its basis, and suits only a comparison of the two places.", "clean_core": {"period_ang": 3.86, "in_7.71_ang_of_line": {"rings_of_3_4_5_or_7_atoms": {"5": 2, "7": 6}, "atoms_without_their_four_usual_neighbours": {"P bonded to 2 Ga and 1 P": 2, "P bonded to 3 Ga and 1 P": 2}}, "shortest_and_longest_bonds_ang": {"Ga–P": [2.29, 2.52], "P–P": [2.21, 2.21]}, "least_and_greatest_bond_angle_deg": [85, 137]}, "at_the_core": {"ang_from_the_core's_middle": 0.4, "side": "level with its middle", "clean_site's_Voronoi_volume_percent_over_the_crystal's": 0.2, "electron's_potential_energy_at_the_clean_site_over_the_far_atoms'_eV": 0.2, "nearest_atoms": "3 P at 2.03–2.11 Å", "host_atoms_that_moved_over_0.3_bonds": 0, "Lowdin_charge_e": 1.39, "moment_added_to_the_cell_muB": 0.0, "atoms": ["Be 0.00 0.00 0.00", "P -1.97 -0.17 0.45", "P 0.75 0.01 1.90", "P 0.46 -0.16 -2.06", "Ga 2.73 0.80 1.25", "Ga -2.69 0.89 -1.40", "Ga 1.04 -2.28 1.95", "Ga 1.00 -2.46 -1.91", "Ga -2.15 -2.47 0.32", "Ga -2.18 0.84 2.53", "P -1.51 -0.15 -3.13", "Ga 2.49 0.82 -2.71", "P 2.08 -3.15 0.01", "P -1.75 3.15 -1.23", "P 3.74 0.05 -0.71", "P -1.11 -3.32 -1.62", "P 2.06 3.15 0.93", "P -1.07 -3.21 2.21", "Ga 0.74 3.85 -1.04"]}, "in_the_perfect_crystal": {"nearest_atoms": "4 P + 6 Ga at 2.30–2.84 Å", "host_atoms_that_moved_over_0.3_bonds": 0, "Lowdin_charge_e": 1.51, "moment_added_to_the_cell_muB": 0.0, "charge_correction_eV": 0.27, "atoms": ["Be 0.00 0.00 0.00", "P 2.17 0.77 0.00", "P -0.01 -2.30 0.00", "P -1.09 0.77 -1.88", "P -1.09 0.77 1.88", "Ga 2.30 -1.63 0.00", "Ga 1.15 1.64 2.00", "Ga 1.15 1.64 -2.00", "Ga -1.16 -1.63 2.00", "Ga -1.16 -1.63 -2.00", "Ga -2.32 1.64 0.00"]}}, "run_times": ["r²SCAN relaxation of the host alone in the dipole's cell, with a search for lower electronic states, in our DFT code (576 atoms): 45 s on one H100.", "a search of a defect's sites and shapes, with the learned potential PET-MAD, 2 runs (576 atoms): 325 to 745 s each on 16 vCPUs (AMD EPYC, AMD EPYC 9755).", "r²SCAN relaxation of the defect in the dipole's cell, with a search for lower electronic states, in our DFT code, 16 runs (577 atoms): 44 to 134 s each on one H100.", "relaxations with a learned potential, and not DFT, 12 runs (577 atoms): 8 to 23 s each on one shared H100.", "HSE06 single point of the defect in the dipole's cell, with a search for lower electronic states, in our DFT code, 3 runs (577 atoms): 91 to 104 s each on one H100.", "HSE06 single point of the host alone in the dipole's cell, with a search for lower electronic states, in our DFT code (576 atoms): 85 s on one H100.", "r²SCAN relaxation of carriers that the clean core traps, in the dipole's cell, with a search for lower electronic states, in our DFT code, 8 runs (576 atoms): 46 to 149 s each on one H100.", "r²SCAN relaxation of the host after the guest has left, in the dipole's cell, with a search for lower electronic states, in our DFT code, 2 runs (576 atoms): 64 s each on one H100.", "HSE06 single point of carriers that the clean core traps, in the dipole's cell, with a search for lower electronic states, in our DFT code, 2 runs (576 atoms): 87 to 97 s each on one H100.", "dielectric-dependent r²SCAN hybrid single point of the defect in the dipole's cell, with a search for lower electronic states, in our DFT code (577 atoms): 122 s on one H100.", "dielectric-dependent r²SCAN hybrid single point of the host alone in the dipole's cell, with a search for lower electronic states, in our DFT code (576 atoms): 116 s on one H100.", "r²SCAN relaxation of the host alone in the perfect supercell, with a search for lower electronic states, in our DFT code (576 atoms): 35 s on one H200.", "r²SCAN relaxation of the defect in the perfect supercell, with a search for lower electronic states, in our DFT code, 10 runs (577 atoms): 41 to 105 s each on one H100.", "HSE06 single point of the defect in the perfect supercell, with a search for lower electronic states, in our DFT code, 3 runs (577 atoms): 87 to 101 s each on one H100.", "HSE06 single point of the host alone in the perfect supercell, with a search for lower electronic states, in our DFT code (576 atoms): 79 s on one H200.", "dielectric-dependent r²SCAN hybrid single point of the defect in the perfect supercell, with a search for lower electronic states, in our DFT code (577 atoms): 122 s on one H100.", "dielectric-dependent r²SCAN hybrid single point of the host alone in the perfect supercell, with a search for lower electronic states, in our DFT code (576 atoms): 112 s on one H200."]}